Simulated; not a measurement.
{"formula": "Rb2NaNiCl6", "space_group": "P-3m1", "property": "magnetic ordering temperature, exchange couplings and magnons", "method": {"name": "r²SCAN linear response, with a classical Monte Carlo", "program": "The DFT code and UppASD 6.0.2"}, "notes": ["These values belong to the calculated collinear order, which may well not be the real one, and another order would have others.", "The spins are turned slightly, with all the electrons free to relax, and the energy is mapped on E = −Σ J e·e over pairs of unit vectors, so a positive J favours parallel spins.", "The response leaves out the U with which the crystal was relaxed.", "The Curie–Weiss temperature is much rougher than an ordering temperature, and can have the wrong sign where couplings compete.", "A coupling's neighbours are the number of such pairs that an atom of its first site has, on average.", "The remaining notes are on the crystal's structure and ground state.", "r²SCAN+U+rVV10 can choose the wrong magnetic order, or give one to a crystal that really has none."], "caution": "Some of these results are doubtful; see the notes after them.", "structure": {"cell": {"a": 6.836, "c": 6.409}, "sites": [["Rb", "2d", "1/3", "2/3", 0.285], ["Na", "1a", 0, 0, 0], ["Ni", "1b", 0, 0, 0.5], ["Cl", "6i", 0.163, 0.837, 0.7112]], "relaxed_in": "r²SCAN+U+rVV10 (U = 2.4 eV on Ni)", "starting_structure": "a calculated one, made by putting other elements into a structure from the Materials Project or the Crystallography Open Database and relaxing it with the learned potential PET-OMat"}, "values": {"curie_temperature_K": 125, "mean_field_temperature_K": 268, "curie_weiss_temperature_K": 268, "model_keeps_the_order": true, "magnon_bandwidth_meV": 214, "mean_spins_with_what_they_induce_μB": {"Ni": 1.0}, "chief_couplings": [{"pair": "Ni–Ni", "distance_Å": 6.41, "neighbours": 2, "J_meV": -0.02}, {"pair": "Ni–Ni", "distance_Å": 6.84, "neighbours": 6, "J_meV": 11.9}, {"pair": "Ni–Ni", "distance_Å": 11.84, "neighbours": 6, "J_meV": -0.32}]}, "ground_state": {"method": "r²SCAN+U+rVV10", "program": "dft", "energy_above_hull_meV_per_atom": 72, "magnetic_order": "ferromagnetic", "kind_of_order_is_decided_in_this_method": false}, "notes_on_the_results": {"notes": ["An oxide or a halide without a gap is often a false metal, whose couplings can be far from the real crystal's.", "In this calculation it is a metal.", "All of one atom's couplings add up to: Ni +69.3 meV. The model fades them out between 12 and 24 Å, and each sum is of the faded ones, though the chief couplings are given whole.", "This order isn't quite stable in the model, but cooling it in UppASD finds nothing that is lower by a thousandth of its energy.", "In one direction its order has next to no stiffness, since its layers or chains are hardly coupled or since couplings cancel, and a lone layer or chain of such spins never quite orders. So the Monte Carlo's figure is only an estimate: the temperature at which the order spreads across the finite sample that was simulated, or across one of its layers. Whether and where the real crystal orders would depend on its anisotropy and on quantum fluctuations, which are left out.", "The magnons are from linear spin-wave theory without anisotropy, and some spins twist almost freely, at least in one direction, so no stiffness is given for the long waves. The higher magnons would be broadened by the electrons' spin flips. The model holds these small moments at a fixed size, so its magnons may be far off.", "The response is on a k-mesh of 486 points, with a smearing of 0.1 eV.", "Moments this small change their size as they turn, which the model leaves out, so the temperatures may be wrong by a factor of two or more.", "A metal's distant couplings converge slowly. In our test on 142 metals of up to 16 atoms, by the force theorem, a k-mesh 1.5 times as fine, with the couplings faded out by 36 Å, changed the mean-field temperature by a median 1%. It changed those stiffnesses and magnon speeds that we would give as values by a median 3%, and one in ten by over 14%, and it reversed the order's stability against small turns in 9 of the metals.", "The remaining notes are on the crystal's structure and ground state.", "The magnetic order is undecided, since the lowest states are too close to rank with confidence.", "The crystal comes out as a metal with its U, which suits insulators: a U favours moments, and an order of charges or orbitals that would open a gap can be missed."]}, "run_times": {"this_property": ["r²SCAN single point (10 atoms, 80 k-points, spin-polarised, light settings): 18 s on 4 vCPUs (Intel Xeon).", "r²SCAN single point with exchange couplings (10 atoms, 486 k-points, spin-polarised): 4.2 min on 8 vCPUs (Intel Xeon).", "UppASD, classical Heisenberg Monte Carlo temperature scan with the model's ground state and spin waves (1 spin and 108 couplings per cell, supercells of some thousands of spins): 2.3 min on 2 vCPUs (AMD EPYC).", "Together these used 40 vCPU-minutes."]}}